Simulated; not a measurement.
{"formula": "Cu3B7O13Cl", "space_group": "F-43c", "property": "phonon spectrum", "method": {"name": "harmonic phonons by finite displacements in r²SCAN", "program": "Our DFT code for the forces and phonopy 4.13 for the interpolation, with our own scripts for the force constants and sums", "known_error": "In our tests of r²SCAN, 11 of 136 crystals with a measured structure had an imaginary mode, and in 7 crystals whose lowest mode was at 20i to 73i cm⁻¹, VASP's lay within 9 cm⁻¹ of it."}, "notes": ["The force constants are from frozen waves at 4 distinct wavevectors, on a superlattice that is at least 16 Å across.", "Its magnetic state has less symmetry than its space group, as has any distortion that comes with it, which can split modes, and where it makes two kinds of one named point, the softer is listed.", "The LO–TO splitting is from Born charges and ε∞ found by perturbation theory in our DFT code with PBEsol+U, on the crystal as relaxed in PBEsol+U, with a U of 7 eV on Cu, so the longitudinal modes and the highest frequency are less sure than the rest.", "The zone's boundary is listed only where a wave doubles the cell.", "The dispersion's lines are in the reciprocal axes of the conventional cell, and run from Γ up to the wave that doubles the primitive cell. A point with * is interpolated, which is least sure for the lowest branches, and can make a real mode imaginary. At ζ = 0 the longitudinal modes have their shift for that direction. The moments make some equivalent directions unlike. Each line is only one of those, and its indices don't say which. Only the lowest and the highest modes are listed, and … stands for the rest.", "A negative frequency is an imaginary one.", "The remaining notes are on the crystal's structure and ground state.", "r²SCAN can choose the wrong magnetic order, or give one to a crystal that really has none."], "caution": "Some of these results are doubtful; see the notes after them.", "structure": {"cell": {"a": 11.924}, "sites": [["Cu", "24c", 0, 0.25, 0.25], ["B", "24d", 0.25, 0, 0], ["B", "32e", 0.0812, 0.0812, 0.0812], ["O", "8a", 0, 0, 0], ["O", "96h", 0.0172, 0.0995, 0.1804], ["Cl", "8b", 0.25, 0.25, 0.25]], "relaxed_in": "r²SCAN", "starting_structure": "a calculated one from the Materials Cloud three-dimensional crystals database, as copied in the data set Massive Atomic Diversity"}, "values": {"has_imaginary_modes": true, "most_imaginary_frequency_cm-1": -44, "most_imaginary_at": "X", "highest_frequency_cm-1": 1288, "optical_frequencies_at_gamma_cm-1": [-43, -43, -43, 71, 71, 111, 111, 111, 142, 142, 142, 144, 185, 185, 185, 199, 199, 199, 200, 200, 200, 224, 224, 224, 247, 247, 248, 248, 248, 272, 272, 272, 299, 299, 299, 336, 336, 336, 354, 354, 354, 379, 382, 382, 382, 401, 401, 401, 406, 415, 415, 452, 452, 452, 464, 464, 481, 481, 481, 497, 497, 497, 519, 519, 519, 562, 562, 562, 581, 581, 581, 599, 605, 605, 605, 615, 615, 615, 623, 623, 643, 682, 682, 682, 683, 683, 683, 726, 749, 749, 807, 807, 807, 823, 823, 823, 881, 881, 889, 892, 892, 892, 930, 970, 970, 970, 973, 973, 973, 980, 980, 980, 984, 984, 984, 1007, 1007, 1055, 1062, 1062, 1062, 1063, 1063, 1063, 1114, 1114, 1114, 1165, 1165, 1166, 1172, 1172, 1175, 1185, 1185, 1185, 1243, 1243, 1260, 1260, 1260], "frequencies_at_zone_boundary_cm-1": {"X": [-44, -44, -32, 61, 94, 111, 111, 113, 120, 122, 122, 125, 125, 131, 153, 153, 159, 159, 201, 212, 212, 216, 223, 229, 237, 239, 247, 247, 265, 270, 270, 280, 284, 284, 290, 297, 300, 307, 307, 323, 323, 324, 327, 336, 336, 362, 372, 378, 378, 399, 399, 412, 412, 425, 439, 454, 454, 461, 461, 478, 480, 499, 499, 511, 516, 521, 522, 522, 547, 548, 548, 556, 559, 570, 570, 575, 611, 611, 626, 627, 631, 643, 643, 646, 649, 666, 666, 728, 728, 736, 763, 768, 772, 783, 787, 787, 833, 833, 858, 870, 871, 874, 874, 881, 886, 942, 955, 955, 960, 974, 979, 979, 983, 983, 984, 984, 992, 992, 992, 1016, 1043, 1047, 1047, 1081, 1081, 1099, 1116, 1134, 1137, 1137, 1147, 1152, 1152, 1165, 1185, 1197, 1197, 1203, 1207, 1222, 1246, 1249, 1249, 1288], "L": [31, 31, 31, 31, 82, 82, 107, 107, 107, 107, 131, 131, 150, 150, 150, 150, 193, 193, 193, 193, 197, 197, 205, 205, 245, 245, 245, 245, 246, 246, 276, 276, 286, 286, 286, 286, 311, 311, 311, 311, 336, 336, 346, 346, 346, 346, 352, 352, 408, 408, 408, 408, 421, 421, 460, 460, 467, 467, 467, 467, 492, 492, 492, 492, 519, 519, 525, 525, 525, 525, 577, 577, 577, 577, 577, 577, 604, 604, 622, 622, 622, 622, 642, 642, 669, 669, 704, 704, 704, 704, 774, 774, 782, 782, 782, 782, 846, 846, 846, 846, 853, 853, 911, 911, 924, 924, 924, 924, 979, 979, 979, 979, 980, 980, 995, 995, 995, 995, 1002, 1002, 1052, 1052, 1065, 1065, 1065, 1065, 1142, 1142, 1143, 1143, 1143, 1143, 1146, 1146, 1188, 1188, 1188, 1188, 1244, 1244, 1244, 1244, 1260, 1260]}, "dispersion_cm-1": {"(ζ, 0, 0)": {"ζ = 0": [-43, -43, 0, 0, 0, 22, 71, 71, 111, 111, 111, 142, 142, 144, 145, 185, 185, 185, 199, 199, 200, 200, 200, 200, 224, 224, 227, "…", 1175, 1185, 1185, 1243, 1243, 1258, 1260, 1260, 1260], "ζ = 1/2*": [-43, -43, 44, 63, 69, 70, 70, 109, 111, 111, 116, 135, 138, 138, 167, 168, 168, 181, 181, 201, "…", 1219, 1233, 1255, 1255, 1255, 1279], "ζ = 1": [-44, -44, -32, 61, 94, 111, 111, 113, 120, 122, 122, 125, 125, 131, 153, 153, 159, 159, 201, 212, 212, 216, "…", 1207, 1222, 1246, 1249, 1249, 1288]}, "(ζ, ζ, 0)": {"ζ = 0": [-43, -43, 0, 0, 0, 22, 71, 71, 111, 111, 111, 142, 142, 144, 145, 185, 185, 185, 199, 199, 200, 200, 200, 200, 224, 224, 227, "…", 1175, 1185, 1185, 1243, 1243, 1258, 1260, 1260, 1260], "ζ = 1/2*": [-39, 31, 32, 49, 72, 95, 98, 101, 112, 121, 125, 132, 138, 149, 155, "…", 1219, 1244, 1244, 1245, 1266, 1266], "ζ = 1": [-44, -44, -32, 61, 94, 111, 111, 113, 120, 122, 122, 125, 125, 131, 153, 153, 159, 159, 201, 212, 212, 216, "…", 1207, 1222, 1246, 1249, 1249, 1288]}, "(ζ, ζ, ζ)": {"ζ = 0": [-43, -43, 0, 0, 0, 22, 71, 71, 111, 111, 111, 142, 142, 144, 145, 185, 185, 185, 199, 199, 200, 200, 200, 200, 224, 224, 227, "…", 1175, 1185, 1185, 1243, 1243, 1258, 1260, 1260, 1260], "ζ = 1/4*": [-33, -32, 46, 54, 54, 69, 69, 102, 106, 114, 114, 137, 142, 142, 150, 172, 172, 191, 191, 191, 204, "…", 1189, 1189, 1241, 1241, 1255, 1255, 1259, 1260], "ζ = 1/2": [31, 31, 31, 31, 82, 82, 107, 107, 107, 107, 131, 131, 150, 150, 150, 150, 193, 193, 193, 193, 197, 197, 205, 205, 245, 245, 245, 245, 246, 246, 276, 276, 286, 286, 286, 286, 311, 311, 311, 311, "…", 1143, 1143, 1143, 1143, 1146, 1146, 1188, 1188, 1188, 1188, 1244, 1244, 1244, 1244, 1260, 1260]}}, "density_of_states": {"bin_width_cm-1": 100, "percent_of_modes": [3, 10, 11, 10, 10, 9, 8, 6, 5, 10, 5, 8, 5], "percent_imaginary": 1.4}, "mean_frequency_cm-1": null, "zero_point_energy_meV_per_atom": null, "vibrational_entropy_J_per_K_mol_atoms": null, "isochoric_heat_capacity_J_per_K_mol_atoms": null}, "ground_state": {"method": "r²SCAN", "program": "our DFT code", "energy_above_hull_meV_per_atom": 0, "magnetic_order": "antiferromagnetic"}, "notes_on_the_results": {"notes": ["There are imaginary modes at 2 of the 4 wavevectors that were calculated. The lowest calculated mode is 44i cm⁻¹ at X. It has 70% of its kinetic energy on Cu and 28% on Cl, and moves the atoms mostly across the wavevector. Cl moves furthest. So the crystal would distort at 0 K, unless zero-point motion prevents it. Heat can make such a structure stable, which harmonic phonons can't show.", "The optical frequencies at Γ are without the shift of the longitudinal modes, which takes none above the highest.", "The sums over the modes don't count as values, since they need every mode to be real. With every imaginary mode, which is 1.4% of all, taken as a real one of the same size, the sums over the zone give a mean frequency of 613 cm⁻¹, a zero-point energy of 113.9 meV per atom, and at 298 K an entropy of 12.4 and a heat capacity of 13.5 J/(K·mol of atoms). The lowest gap in the spectrum runs from 429 to 437 cm⁻¹.", "The forces are those of its calculated antiferromagnetic order at 0 K.", "The remaining notes are on the crystal's structure and ground state.", "Without a U, the gap in r²SCAN of a compound with moments on an open d shell can be several times too narrow."]}, "run_times": {"this_property": ["Our DFT code, r²SCAN single point, 219 runs (spin-polarised): from 27 s (48 atoms, 4×4×4 k-mesh) to 2.9 min (96 atoms, 32 k-points) on 16 vCPUs, summing to 6.0 h.", "Our DFT code, PBEsol+U single point, 2 runs (48 atoms, 3×3×3 k-mesh, spin-polarised): 32 to 35 s each on 4 vCPUs (AMD EPYC).", "Our DFT code, PBEsol+U search for the lowest filling of the orbitals (48 atoms, 2×2×2 k-mesh, spin-polarised, light settings): 77 s on 4 vCPUs (AMD EPYC).", "Our DFT code, PBEsol+U relaxation, 2 runs (48 atoms, spin-polarised): 26 s (3×3×3 k-mesh, 6 steps) and 43 s (5×5×5 k-mesh, 2 steps) on 16 vCPUs (AMD EPYC).", "Our DFT code, PBEsol+U single point with band energies, 2 runs (48 atoms, 5×5×5 k-mesh, spin-polarised): 53 s (bands at 26 k-points) and 79 s (bands at 43 k-points) on 16 vCPUs (AMD EPYC).", "Our DFT code, PBEsol+U DFPT permittivity and Born charges with their ground state (48 atoms, 4×4×4 k-mesh, further k-points of its own for the field's response, spin-polarised): 2.3 min on 16 vCPUs (AMD EPYC).", "phonopy, phonon spectrum and thermal properties from given force constants (48 atoms): 24 s on 4 vCPUs (AMD EPYC).", "phonopy, phonon density of states from given force constants (48 atoms): 9 s on 4 vCPUs (AMD EPYC).", "phonopy, phonon dispersion from given force constants (48 atoms): 3 s on 4 vCPUs (AMD EPYC).", "Together these used 98 vCPU-hours."]}}